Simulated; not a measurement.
{"formula": "Tl3Mn2I8", "space_group": "C2/m", "property": "electric field gradients and quadrupole couplings", "method": {"name": "r²SCAN+U+rVV10 (U = 1.7 eV on Mn)", "program": "dft", "known_error": "In our tests on 74 crystals, none a known magnet or with a U, 83 quadrupole couplings lay typically 10% from the measured ones, but small ones can be far off, and in four salts with nearly degenerate d orbitals Fe's Mössbauer splittings were mostly 1.6 to 3 times too large."}, "notes": ["The gradients are for atoms at rest. Vzz is the tensor's principal value of largest size. A coupling is the size of eQVzz/h, for the isotope's tabulated quadrupole moment Q (Stone, IAEA, INDC(NDS)-0833, 2021). A site's number counts its element's sites in the structure's order.", "Spin–orbit coupling is left out, which can move the gradients at and beside Tl and I. In our tests it moved some heavy elements' by next to nothing, and Bi's in Bi₂Se₃ by over half.", "We haven't compared a gradient at Tl1 and Tl2 with measurement, so the known error doesn't cover it.", "The gradients are those of the magnetic state, whose order, uneven filling of the orbitals or slight distortion can give a site a gradient or an asymmetry that the structure's symmetry forbids. Where it makes a site's atoms differ, the largest is given. An NQR line leaves out the hyperfine field of that order, which would split it.", "The remaining notes are on the crystal's structure and ground state.", "r²SCAN+U+rVV10 can choose the wrong magnetic order, or give one to a crystal that really has none."], "caution": "Some of these results are doubtful; see the notes after them.", "structure": {"cell": {"a": 15.444, "b": 9.844, "c": 7.546, "beta": 109.59}, "sites": [["Tl", "2a", 0, 0, 0], ["Tl", "4h", 0, 0.28, 0.5], ["Mn", "4i", 0.3138, 0, 0.8793], ["I", "4i", 0.1272, 0, 0.7002], ["I", "4i", 0.3424, 0, 0.2532], ["I", "8j", 0.1331, 0.2663, 0.2366]], "relaxed_in": "r²SCAN+U+rVV10 (U = 1.7 eV on Mn)", "starting_structure": "a calculated one from the Alexandria database"}, "values": {"sites": {"Tl1": {"Vzz_1e21_V_per_m2": 5.67, "asymmetry": 0.51}, "Tl2": {"Vzz_1e21_V_per_m2": -5.83, "asymmetry": 0.06}, "Mn": {"Vzz_1e21_V_per_m2": 1.77, "asymmetry": 0.39, "isotope": "55Mn", "quadrupole_coupling_size_MHz": 14.1, "highest_NQR_line_MHz": 4.11}, "I1": {"Vzz_1e21_V_per_m2": 18.1, "asymmetry": 0.98, "isotope": "127I", "quadrupole_coupling_size_MHz": 301, "highest_NQR_line_MHz": 79.8}, "I2": {"Vzz_1e21_V_per_m2": 18.5, "asymmetry": 0.08, "Vzz_axis": "at 28° to its shortest bond (to Mn)", "isotope": "127I", "quadrupole_coupling_size_MHz": 307, "highest_NQR_line_MHz": 92.1}, "I3": {"Vzz_1e21_V_per_m2": 25.5, "asymmetry": 0.88, "Vzz_axis": "at 18° to its shortest bond (to Mn)", "isotope": "127I", "quadrupole_coupling_size_MHz": 424, "highest_NQR_line_MHz": 114}}}, "ground_state": {"method": "r²SCAN+U+rVV10", "program": "dft", "energy_above_hull_meV_per_atom": 101, "magnetic_order": "ferromagnetic"}, "notes_on_the_results": {"notes": ["By Löwdin's projections, I1's p orbital along the axis of Vzz holds 1.73 electrons, and the two across it 1.81 each on average; I2's p orbital along the axis of Vzz holds 1.70 electrons, and the two across it 1.81 each on average; I3's p orbital along the axis of Vzz holds 1.69 electrons, and the two across it 1.85 each on average. These counts move charge from anions to cations, so they compare only between sites with like neighbours, and to about 0.03 electron. In our tests an imbalance of under 0.2 electron followed the gradient poorly.", "At Tl1, Tl2 and Mn, a coarser mesh of k-points may change the gradient by up to a quarter, or by 0.04 × 10²¹ V/m² where it is small.", "Where the asymmetry is near 1, Vzz's sign and axis say little.", "The remaining notes are on the crystal's structure and ground state.", "The electrons with a U may settle in several states, and this is the lowest that a search found in this cell.", "The crystal comes out as a metal with its U, which suits insulators: a U favours moments, and an order of charges or orbitals that would open a gap can be missed."]}, "run_times": {"this_property": ["r²SCAN+U+rVV10 single point with electric field gradients, 2 runs (13 atoms, spin-polarised): 90 s (175 k-points) and 5.4 min (400 k-points) on 16 vCPUs (Intel Xeon).", "r²SCAN+U+rVV10 single point (13 atoms, 192 k-points, spin-polarised): 2.7 min on 16 vCPUs (Intel Xeon).", "Together these used 2.6 vCPU-hours."]}}